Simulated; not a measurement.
{"formula": "YCrB4", "space_group": "Pbam", "property": "band gap", "method": {"name": "HSE06, without phonons or spin–orbit coupling", "program": "dft", "known_error": "In our tests HSE06 closed several narrow gaps, of up to 0.3 eV, and an optical one of 0.75 eV. A zero can also be false where the real crystal has a lower symmetry."}, "notes": ["The remaining notes are on the crystal's structure and ground state.", "r²SCAN can give a metal moments that are too large, or that the real one lacks, and can choose the wrong order."], "values": {"band_gap_eV": 0.0}, "measured": ["Measured: band gap 0.17 eV."], "structure": {"cell": {"a": 5.942, "b": 11.489, "c": 3.458}, "sites": [["Y", "4g", 0.1239, 0.1512, 0], ["Cr", "4g", 0.1262, 0.4173, 0], ["B", "4h", 0.0251, 0.691, 0.5], ["B", "4h", 0.113, 0.5465, 0.5], ["B", "4h", 0.1377, 0.9678, 0.5], ["B", "4h", 0.2179, 0.8155, 0.5]], "relaxed_in": "r²SCAN", "starting_structure": "a measured one from the Crystallography Open Database"}, "ground_state": {"method": "r²SCAN", "program": "dft", "energy_above_hull_meV_per_atom": 0, "band_gap_eV": 0.0, "magnetic_order": "antiferromagnetic"}, "notes_on_the_results": {"notes": ["The valence and conduction bands overlap, by at least 0.30 eV."]}, "run_times": {"this_property": ["HSE06 single point with band energies (24 atoms, 64 k-points, bands at 5 k-points, spin-polarised): 4.3 min on 16 vCPUs (AMD EPYC).", "HSE06 single point (24 atoms, 64 k-points, spin-polarised): 3.2 min on 16 vCPUs (AMD EPYC).", "Together these used 2.0 vCPU-hours."]}}